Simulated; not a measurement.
{"formula": "ZnMoO4", "space_group": "P2/c", "property": "Seebeck coefficient against doping and temperature", "of": {"carriers": "electrons"}, "method": {"name": "Boltzmann equation at a constant relaxation time, on HSE06's bands with spin–orbit coupling, as our own script fitted them to its levels and r²SCAN's", "program": "The DFT code and BoltzTraP2 26.3.1"}, "notes": ["BoltzTraP2 interpolated the bands from 376 k-points that symmetry leaves distinct, and misses further points near the edges by about 1 meV.", "Each mass is that of one parabolic band with as many electrons and the same conductivity or Seebeck coefficient.", "The values without an axis are for grains of all orientations side by side. In so low a symmetry the axes are the conductivity's principal ones, which are found anew at each doping and temperature.", "While one sign of carrier conducts, the coefficient depends on how the relaxation time changes with energy, and not on its length. The second set of values has scattering in proportion to the density of states, which in doped crystals missed measurements by more, nearly always falling short, and sometimes had the wrong sign.", "The highest power factor is sought among the dopings of 10¹⁷ to 10²¹ per cm³ that give the coefficient the carriers' own sign, and leave the Fermi level within 0.5 eV of the gap.", "Doping only moves the Fermi level in the static crystal's bands, which is crude at 10²¹ per cm³. Phonon drag and polarons are left out, and whether the crystal can be so doped or so heated isn't calculated.", "The remaining notes are on the crystal's structure and ground state.", "The gap in r²SCAN is typically 20 to 30% too narrow, by our tests."], "caution": "Some of these results are doubtful; see the notes after them.", "values": {"net_doping_per_cm3": [1e+18, 1e+19, 1e+20, 1e+21], "seebeck_coefficient_microvolt_per_K": {"300 K": [-522, -326, -148, -45], "600 K": [-621, -424, -234, -88], "900 K": [-683, -485, -291, -125]}, "seebeck_coefficient_with_scattering_by_density_of_states_microvolt_per_K": {"300 K": [-462, -268, -99, -10], "600 K": [-555, -358, -170, -28], "900 K": [-610, -412, -219, -52]}, "seebeck_coefficient_by_axis_microvolt_per_K": {"best conducting": {"300 K": [-523, -327, -150, -46], "600 K": [-623, -425, -235, -87], "900 K": [-682, -484, -290, -120]}, "second": {"300 K": [-523, -327, -150, -44], "600 K": [-622, -424, -234, -86], "900 K": [-681, -483, -289, -127]}, "third": {"300 K": [-516, -320, -142, -46], "600 K": [-616, -419, -230, -95], "900 K": [-687, -490, -297, -134]}}, "conductivity_over_relaxation_time_1e18_per_ohm_m_s": {"300 K": [0.022, 0.22, 2.1, 16], "600 K": [0.02, 0.2, 1.9, 15], "900 K": [0.017, 0.17, 1.7, 14]}, "conductivity_over_relaxation_time_by_axis_1e18_per_ohm_m_s": {"best conducting": {"300 K": [0.031, 0.31, 3.0, 24], "600 K": [0.028, 0.28, 2.7, 22], "900 K": [0.024, 0.24, 2.4, 19]}, "second": {"300 K": [0.022, 0.22, 2.1, 16], "600 K": [0.02, 0.2, 1.9, 15], "900 K": [0.017, 0.17, 1.6, 13]}, "third": {"300 K": [0.014, 0.14, 1.3, 8.7], "600 K": [0.012, 0.12, 1.1, 8.4], "900 K": [0.01, 0.099, 0.96, 7.9]}}, "fermi_level_above_the_conduction_band_bottom_eV": {"300 K": [-0.09, -0.03, 0.05, 0.23], "600 K": [-0.24, -0.12, 0.01, 0.22], "900 K": [-0.42, -0.24, -0.06, 0.19]}, "conductivity_mass_in_electron_masses": {"300 K": [1.3, 1.3, 1.3, 1.7], "600 K": [1.4, 1.4, 1.5, 1.9], "900 K": [1.7, 1.7, 1.7, 2.1]}, "seebeck_mass_in_electron_masses": {"300 K": [1.2, 1.2, 1.3, 1.5], "600 K": [1.3, 1.4, 1.4, 1.6], "900 K": [1.4, 1.4, 1.5, 1.6]}, "highest_power_factor_over_relaxation_time_1e10_W_per_m_K2_s": {"300 K": 4.7, "600 K": 13, "900 K": 22}, "doping_at_that_power_factor_per_cm3": {"300 K": 1e+20, "600 K": 4e+20, "900 K": 7e+20}, "seebeck_coefficient_at_that_power_factor_microvolt_per_K": {"300 K": -129, "600 K": -137, "900 K": -151}, "gap_of_these_bands_eV": 3.56}, "structure": {"cell": {"a": 4.677, "b": 5.742, "c": 4.869, "beta": 90.12}, "sites": [["Zn", "2e", 0, 0.1873, 0.25], ["Mo", "2f", 0.5, 0.6898, 0.25], ["O", "4g", 0.2444, 0.1233, 0.5942], ["O", "4g", 0.2825, 0.3945, 0.0598]], "relaxed_in": "r²SCAN", "starting_structure": "a calculated one from the Materials Project"}, "ground_state": {"method": "r²SCAN", "program": "dft", "energy_above_hull_meV_per_atom": 0, "magnetic_order": "none"}, "notes_on_the_results": {"notes": ["The bands are r²SCAN's, corrected by a fit to HSE06's own levels at 45 k-points. Near the edges the fit misses a point that is left out of it by about 6 meV, on average.", "The bands have a gap of 3.56 eV, against a gap of 2.53 eV in r²SCAN with spin–orbit coupling.", "Within 0.3 eV of their bottom, the conduction bands have minima at the zone-boundary point k = (0, 0.5, 0) (one valley). Here k is in the reciprocal axes of the conventional cell. Valleys with a barrier of under 15 meV between them count as one."], "on_the_method": {"known_error": "In our only tests with gaps over 1 eV in r²SCAN, on three oxides and TiCoSb, whose gaps reach 2.2 eV, it fell short of all 14 measured coefficients, typically by a third."}}, "run_times": {"this_property": ["r²SCAN+SOC single point with band energies, 8 runs (12 atoms, 72 k-points): from 7 s (bands at 14 k-points) to 23 s (bands at 98 k-points) on 16 vCPUs (AMD EPYC), summing to 2.0 min.", "Gaussian-process model of a hybrid's correction to the bands, 3 runs: 2 to 3 s each on 4 vCPUs (AMD EPYC), summing to 7 s.", "HSE06+SOC single point with band energies, 2 runs (12 atoms, 36 k-points, light settings): 71 s (bands at 18 k-points) and 82 s (bands at 13 k-points) on 16 vCPUs (AMD EPYC).", "BoltzTraP2, band interpolation and Boltzmann transport (12 atoms, 11 bands, 376 irreducible k-points): 10 s on 4 vCPUs (AMD EPYC).", "BoltzTraP2, band interpolation and search for valleys (12 atoms, 11 bands, 376 irreducible k-points): 5 s on 4 vCPUs (AMD EPYC).", "Together these used 74 vCPU-minutes."]}}